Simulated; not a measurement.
{"formula": "CsF4", "space_group": "P2_1/c", "property": "electric field gradients and quadrupole couplings", "method": {"name": "r²SCAN", "program": "dft", "known_error": "In our tests on 74 crystals, 83 quadrupole couplings of various elements lay typically 10% from the measured ones, and within 25% four times in five, though small ones can be far off."}, "notes": ["The gradients are for atoms at rest. Vzz is the tensor's principal value of largest size. A coupling is the size of eQVzz/h, for the isotope's tabulated quadrupole moment Q (Stone, IAEA, INDC(NDS)-0833, 2021). A site's number counts its element's sites in the structure's order.", "The remaining notes are on the crystal's structure and ground state.", "DFT overbinds the F₃⁻ ion. In our test of the free ion, F⁻ and F₂ bind by 1.03 eV in CCSD(T), but by 1.76 in r²SCAN and 1.24 in HSE06. So a crystal that holds it can seem more stable than it is, by about that difference for each ion. In our tests on three salts of Br₃⁻ and I₃⁻, which are measured from the solid halogens, r²SCAN and HSE06 differed by under 0.1 eV, against 0.6 to 0.7 for those of F₃⁻.", "The gap of a halide in r²SCAN is typically 25 to 35% too narrow, by our tests."], "caution": "The crystal's structure or ground state is in some doubt; see the notes after the results.", "values": {"sites": {"Cs": {"Vzz_1e21_V_per_m2": 6.59, "asymmetry": 0.11, "Vzz_axis": "at 23° to its shortest bond (to F)", "isotope": "133Cs", "quadrupole_coupling_size_MHz": 0.546, "highest_NQR_line_MHz": 0.117}, "F1": {"Vzz_1e21_V_per_m2": 57.1, "asymmetry": 0.0}, "F2": {"Vzz_1e21_V_per_m2": 26.5, "asymmetry": 0.21}, "F3": {"Vzz_1e21_V_per_m2": 57.3, "asymmetry": 0.01}, "F4": {"Vzz_1e21_V_per_m2": 32.3, "asymmetry": 0.01}}}, "structure": {"cell": {"a": 8.194, "b": 5.886, "c": 9.098, "beta": 111.79}, "sites": [["Cs", "4e", 0.2565, 0.1497, 0.2821], ["F", "4e", 0.04, 0.6087, -0.009], ["F", "4e", 0.1359, 0.5552, 0.4389], ["F", "4e", 0.32, 0.6553, 0.4092], ["F", "4e", 0.502, 0.2471, 0.6231]], "relaxed_in": "r²SCAN", "starting_structure": "a calculated one from the Open Quantum Materials Database"}, "ground_state": {"method": "r²SCAN", "program": "dft", "energy_above_hull_meV_per_atom": 18, "magnetic_order": "none"}, "notes_on_the_results": {"notes": ["Among the atoms of Cs, Vzz lies along 2 different directions.", "The remaining notes are on the crystal's structure and ground state.", "The crystal's relaxation moved far from the starting structure."]}, "run_times": {"this_property": ["r²SCAN single point with electric field gradients (20 atoms, 96 k-points): 13 s on 16 vCPUs (Intel Xeon)."]}}